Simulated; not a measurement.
{"formula": "EuMg5As4", "space_group": "P-3m1", "property": "plasma frequency and Fermi velocity", "method": {"name": "r²SCAN", "program": "The DFT code and BoltzTraP2 26.3.1", "known_error": "In our tests on 28 metals, its plasma frequencies missed the measured ones by 13% in the median and were mostly too high, most of all in the magnets Fe and FeSn, at 1.7 and 2.6 times the measured."}, "notes": ["BoltzTraP2 interpolated the bands from 303 irreducible k-points. The sums over the Fermi surface are at 300 K, without spin–orbit coupling. The plasma frequency is Drude's, unscreened. All electrons are taken to have one mean free path λ, which isn't calculated. Correlations that make electrons heavier are left out.", "r²SCAN puts europium's filled 4f states too high, so the real crystal may be a semiconductor, with no Fermi surface.", "These are the figures of the magnetic order that is given, and can change much with that order.", "The remaining notes are on the crystal's structure and ground state.", "r²SCAN can make the volume of a compound of divalent Eu 5% too small.", "r²SCAN can choose the wrong magnetic order in a metal."], "caution": "Some of these results are doubtful; see the notes after them.", "structure": {"cell": {"a": 4.326, "c": 14.002}, "sites": [["Eu", "1a", 0, 0, 0], ["Mg", "1b", 0, 0, 0.5], ["Mg", "2d", "1/3", "2/3", 0.1934], ["Mg", "2d", "1/3", "2/3", 0.6699], ["As", "2d", "1/3", "2/3", 0.3887], ["As", "2d", "1/3", "2/3", 0.8653]], "relaxed_in": "r²SCAN", "starting_structure": "a calculated one, made by putting other elements into a structure from the Materials Project or the Crystallography Open Database and relaxing it with the learned potential PET-OMat"}, "values": {"plasma_frequency_eV": 0.42, "rms_fermi_velocity_1e5_m_per_s": 1.72, "resistivity_times_mean_free_path_1e-16_ohm_m2": 639, "lowest_plasma_frequency_eV": 0.06, "highest_plasma_frequency_eV": 0.51, "resistivity_times_mean_free_path_along_best_axis_1e-16_ohm_m2": 431, "resistivity_times_mean_free_path_along_worst_axis_1e-16_ohm_m2": null, "spin_polarisation_of_current_percent": 100}, "ground_state": {"method": "r²SCAN", "program": "dft", "energy_above_hull_meV_per_atom": 19, "magnetic_order": "ferromagnetic", "kind_of_order_is_decided_in_this_method": false}, "notes_on_the_results": {"notes": ["The plasma frequency is 0.51 eV in the ab plane and 0.06 along c, with a root mean square of 0.42.", "The resistivity times λ is 431 × 10⁻¹⁶ Ω m² in the ab plane and 20000 along c, with a harmonic mean of 639. A product of over 999 isn't given as a value, since it is only rough, and the k-mesh's noise can make it far too low.", "The mean plasma frequency is 0.42 eV for the majority spin and 0.00 eV for the minority spin, which add in squares. In these sums the two spins have 0.05 and 0.00 states per eV and atom. With one relaxation time, the current's spin polarisation is 100%, in favour of the majority spin.", "A plasma frequency under 0.2 eV may be mostly the k-mesh's noise.", "In this method it has few carriers, whose number rests on a slight overlap of the bands, so these figures are only rough.", "The remaining notes are on the crystal's structure and ground state.", "The magnetic order is undecided, since the lowest states are too close to rank with confidence.", "r²SCAN puts europium's filled 4f states too high, which often closes a gap, and then makes its magnetic order unreliable. In that functional the crystal's electrons nearly fill whole bands, so the real one may well be a semiconductor."]}, "run_times": {"this_property": ["r²SCAN single point with band energies, 5 runs (10 atoms, 576 k-points, spin-polarised): from 20 s (bands at 100 k-points) to 42 s (bands at 320 k-points) on 16 vCPUs (Intel Xeon), summing to 2.5 min.", "BoltzTraP2, band interpolation and Boltzmann transport, 3 runs (10 atoms, 9 bands): from 4 s (54 irreducible k-points) to 6 s (303 irreducible k-points) on 4 vCPUs (AMD EPYC), summing to 14 s.", "Together these used 41 vCPU-minutes."]}}